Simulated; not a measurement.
{"formula": "ZrSn2F8", "space_group": "C2/m", "property": "Bader charges", "method": {"name": "r²SCAN+rVV10, with Bader's analysis of the density", "program": "our DFT code", "known_error": "In our tests on over 100 crystals, our DFT code's and VASP's mean charges of an element differed by 0.01 e in the median, and by about 0.3 e at most, in perchlorates, where our DFT code's match a calculation with all the electrons."}, "notes": ["A Bader charge is not an oxidation state: in a salt it's usually smaller, and in an alloy it also counts how the atoms share the space.", "Our own script averages the atoms' charges, and gives any maximum of the density on a bond between two like atoms of a non-metal or metalloid to those atoms.", "The values leave out spin–orbit coupling.", "The remaining notes are on the crystal's structure and ground state.", "The gap of a halide in r²SCAN+rVV10 is typically 25 to 35% too narrow, by our tests."], "values": {"mean_charges_e": {"Zr": 2.89, "Sn": 1.64, "F": -0.77}, "mean_basin_volumes_Å3": {"Zr": 9.9, "Sn": 22.4, "F": 16.0}}, "structure": {"cell": {"a": 9.397, "b": 7.464, "c": 5.443, "beta": 105.57}, "sites": [["Zr", "2a", 0, 0, 0], ["Sn", "4i", 0.3627, 0, 0.6983], ["F", "4i", 0.1258, 0, 0.7521], ["F", "4i", 0.392, 0, 0.0919], ["F", "8j", 0.1265, 0.1933, 0.2102]], "relaxed_in": "r²SCAN+rVV10", "starting_structure": "a calculated one from the Alexandria database"}, "ground_state": {"method": "r²SCAN+rVV10", "program": "our DFT code", "energy_above_hull_meV_per_atom": 50, "magnetic_order": "none"}, "run_times": {"this_property": ["Our DFT code, r²SCAN+rVV10 single point with Bader charges (11 atoms, 216 k-points): 8 s on 16 vCPUs (AMD EPYC)."]}}